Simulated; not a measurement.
{"formula": "BaCa(CO3)2", "space_group": "P2_1/m", "property": "Bader charges", "method": {"name": "r²SCAN, with Bader's analysis of the density", "program": "our DFT code", "known_error": "In our tests on over 100 crystals, our DFT code's and VASP's mean charges of an element differed by 0.01 e in the median, and by about 0.3 e at most, in perchlorates, where our DFT code's match a calculation with all the electrons."}, "notes": ["A Bader charge is not an oxidation state: in a salt it's usually smaller, and in an alloy it also counts how the atoms share the space.", "Our own script averages the atoms' charges, and gives any maximum of the density on a bond between two like atoms of a non-metal or metalloid to those atoms.", "The remaining notes are on the crystal's structure and ground state.", "The gap in r²SCAN is typically 20 to 30% too narrow, by our tests."], "structure": {"cell": {"a": 6.541, "b": 5.249, "c": 8.093, "beta": 106.22}, "sites": [["Ba", "2e", 0.2102, 0.25, 0.3518], ["Ca", "2e", 0.3038, 0.25, 0.8767], ["C", "2e", 0.7478, 0.25, 0.399], ["C", "2e", 0.7531, 0.25, 0.8854], ["O", "2e", 0.6402, 0.25, 0.5086], ["O", "2e", 0.9374, 0.25, 0.8638], ["O", "4f", 0.1923, 0.5382, 0.6538], ["O", "4f", 0.3475, 0.5394, 0.1063]], "relaxed_in": "r²SCAN", "starting_structure": "a calculated one from the Materials Project"}, "values": {"mean_charges_e": {"Ba": 1.68, "Ca": 1.66, "C": 2.35, "O": -1.34}, "mean_basin_volumes_Å3": {"Ba": 23.9, "Ca": 11.7, "C": 3.2, "O": 15.2}}, "ground_state": {"method": "r²SCAN", "program": "our DFT code", "energy_above_hull_meV_per_atom": 0, "magnetic_order": "none"}, "notes_on_the_results": {"notes": ["The remaining notes are on the crystal's structure and ground state.", "The crystal's relaxation began in space group P2_1 with 20 atoms in the primitive cell, and ended within 0.03 Å of the higher symmetry of space group P2_1/m."]}, "run_times": {"this_property": ["Our DFT code, r²SCAN single point with Bader charges (20 atoms, 150 k-points): 9 s on 16 vCPUs (AMD EPYC)."]}}